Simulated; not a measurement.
{"material": "amorphous Zn₇₀Sn₂₁W₉ oxide", "family": "amorphous oxide semiconductors", "design": {"base": "Zn", "second": "W", "second_percent": 9, "third": "Sn", "third_percent": 21, "fourth": null, "fourth_percent": 0}, "nominal_atomic_percent": {"O": 58.16, "Sn": 8.79, "W": 3.77, "Zn": 29.29}, "method": "One cell of this glass, which learned potentials quenched from the melt and DFT then relaxed. One cell's values scatter about the glass's. Springs kept the hot anions from pairing. So fast a quench leaves more disorder than a real glass has, and the composition may really crystallise or unmix. VASP then calculated the cells in r²SCAN+rVV10 at one k-point, without spin. A cell counts as relaxed if no force is over 0.15 eV/Å. A learned potential proposes how the ions follow a strain or a field, and directions in which it slides are pinned. That can leave one cell's modulus a fifth too high. The moduli are Voigt's averages, an upper bound. Neighbours are counted within 1.32 times the cation's usual distance to its three nearest anions, and their means are over the cations. The mean bond length averages each kind of bond's median. The formation energy is from the elements' crystals and molecules, whose runs had their own cutoff and k-meshes, with no correction. The electrons' responses are plain r²SCAN's. ε∞ is from our DFT code, by perturbation theory on a 3×3×3 mesh, with the cells as VASP had relaxed them. The ions' part of κ is VASP's, with Born charges from a finite field at one k-point. The spectrum is VASP's, of independent electrons on a 3×3×3 mesh, with the empty bands raised by HSE06's shift. Tauc's line is fitted where α is 30,000 to 200,000 per cm, and no gap is given where it ends well below the cells' lowest transitions. The index is at 633 nm, from our DFT code's ε∞, with that spectrum's dispersion.", "check_against_measurements": {"summary": "Against measurements on dense films and bulk glasses of oxides and oxynitrides, this method's mean error, and its root-mean-square error in a change, were: density 1% low and 5% (45 cases); Young's modulus 18% low and 21% (29 cases); index 1% high and 3% (34 cases); dielectric constant κ 3% low and 37% (76 cases); Tauc gap 13% low and 23% (31 cases, and 1 with no value). Over amorphous materials of all sorts, they were 1% high and 2% for 50 bond lengths, and 1% high and 13% for 53 coordination numbers. No formation energy or thermal conductivity was compared. Those cases had ε∞ from VASP's finite field at one k-point, so the index and κ with our DFT code's ε∞ haven't been compared with measurements.", "properties": {"density": {"bar": "met", "least_change_taken_as_resolved": "12%"}, "Young's modulus": {"bar": "missed, with an error in a change of 21% (23% among films), against a bar of 11% and 64% for predicting no change", "least_change_taken_as_resolved": "26%"}, "refractive index": {"bar": "missed, with an error in a change of 4.1% among films, against a bar of 3.5% and 19% for predicting no change", "least_change_taken_as_resolved": "7%"}, "dielectric constant κ": {"bar": "missed, with an error in a change of 37% (45% among films), against a bar of 15% and 90% for predicting no change", "least_change_taken_as_resolved": "57%"}, "mean bond length": {"bar": "missed, with an error in a change of 2.7% among films, against a bar of 2% and 22% for predicting no change", "least_change_taken_as_resolved": "4%"}, "mean coordination number": {"bar": "missed, with an error in a change of 13% (15% among films), against a bar of 10% and 69% for predicting no change", "least_change_taken_as_resolved": "17%"}}}, "atoms_in_the_cell": {"O": 60, "Sn": 9, "W": 4, "Zn": 30}, "density_g_per_cm3": 6.203, "youngs_modulus_gpa": 89.035, "mean_coordination": 4.744, "mean_bond_length_angstrom": 1.997, "formation_energy_ev_per_atom": -1.724, "static_dielectric_constant": 15.148, "refractive_index": 2.108, "bulk_modulus_gpa": 92.975, "shear_modulus_gpa": 33.212, "electronic_dielectric_constant": 4.231, "hse06_gap_between_levels_at_gamma_ev": 2.803, "failures": [], "structure_from_the_learned_potential": {"cubic_cell_side_angstrom": 10.85, "positions_angstrom": {"O": [[7.275, 8.221, 9.127], [8.788, 2.84, 4.108], [5.628, 6.795, 2.556], [0.284, 1.596, 4.617], [4.288, 0.192, 1.824], [4.23, 8.752, 0.172], [9.962, 9.902, 1.255], [1.224, 9.866, 5.043], [6.777, 5.068, 0.162], [7.909, 2.574, 9.035], [9.203, 10.693, 9.545], [1.502, 9.697, 10.22], [10.108, 7.991, 3.408], [4.23, 8.692, 3.55], [10.758, 5.263, 7.895], [3.676, 3.62, 8.638], [7.32, 3.819, 6.156], [7.902, 5.675, 8.184], [6.037, 8.957, 6.274], [9.287, 8.203, 6.386], [3.589, 8.822, 7.625], [7.174, 9.001, 3.911], [1.522, 0.032, 2.781], [2.078, 8.528, 1.781], [2.767, 6.08, 3.062], [1.031, 3.955, 2.718], [0.74, 6.011, 0.986], [8.951, 0.035, 3.55], [5.902, 1.266, 3.773], [10.229, 1.984, 1.279], [5.113, 1.643, 6.977], [9.715, 5.076, 5.267], [5.385, 2.145, 10.444], [7.533, 1.909, 1.266], [2.04, 3.898, 0.031], [3.767, 3.64, 2.17], [8.54, 0.167, 6.713], [3.632, 10.484, 5.423], [10.193, 7.54, 9.491], [5.981, 10.602, 8.752], [4.293, 6.919, 5.613], [0.514, 1.784, 9.054], [2.098, 6.498, 9.038], [9.967, 4.252, 10.156], [3.267, 0.524, 8.511], [3.066, 1.787, 3.943], [2.144, 1.7, 6.471], [7.302, 6.311, 4.798], [2.106, 4.501, 6.187], [3.49, 5.938, 0.627], [4.897, 6.617, 8.968], [4.492, 3.951, 5.202], [2.221, 1.15, 10.836], [8.29, 7.361, 1.434], [8.999, 5.095, 2.659], [1.21, 7.398, 5.85], [7.119, 10.058, 0.993], [6.656, 4.226, 3.317], [9.83, 2.749, 6.986], [0.689, 10.268, 7.79]], "Sn": [[0.344, 5.873, 9.885], [5.782, 7.68, 4.453], [3.816, 7.512, 1.856], [9.045, 4.105, 8.304], [2.613, 10.371, 1.123], [7.198, 5.71, 1.954], [3.654, 3.075, 6.747], [4.707, 10.478, 7.155], [8.422, 9.183, 2.356]], "W": [[1.926, 0.836, 4.851], [2.378, 4.662, 1.771], [1.594, 0.314, 9.036], [7.95, 4.545, 4.733]], "Zn": [[5.166, 7.489, 7.338], [4.727, 10.639, 3.687], [10.275, 9.184, 10.363], [6.706, 6.345, 9.564], [0.296, 3.888, 6.147], [2.9, 8.516, 5.592], [0.183, 9.011, 6.484], [9.289, 1.423, 5.41], [3.289, 5.408, 4.81], [7.645, 1.496, 3.176], [9.975, 3.418, 2.549], [10.556, 0.601, 2.567], [8.77, 0.693, 0.393], [10.142, 6.948, 5.076], [3.637, 5.287, 9.589], [10.119, 6.596, 2.008], [8.847, 7.36, 8.088], [9.494, 1.216, 8.213], [6.11, 1.791, 8.646], [4.948, 2.899, 3.642], [6.104, 9.192, 10.412], [7.059, 3.209, 10.792], [3.534, 2.52, 10.318], [3.339, 8.036, 9.422], [7.994, 9.538, 5.588], [7.79, 9.965, 8.358], [0.9, 8.974, 3.26], [0.405, 2.796, 10.764], [5.869, 0.857, 1.063], [1.594, 6.129, 7.198]]}}, "structure_relaxed_by_dft": {"cubic_cell_side_angstrom": 10.815, "positions_angstrom": {"O": [[7.262, 8.191, 9.107], [8.74, 2.821, 4.083], [5.589, 6.777, 2.554], [0.331, 1.817, 4.678], [4.291, 0.22, 1.832], [4.204, 8.749, 0.193], [9.953, 9.881, 1.293], [1.029, 9.948, 5.007], [6.725, 5.045, 0.175], [7.902, 2.571, 8.975], [9.228, 10.682, 9.523], [1.51, 9.685, 10.219], [10.038, 7.964, 3.394], [4.202, 8.666, 3.563], [10.618, 5.413, 7.86], [3.668, 3.614, 8.59], [7.319, 3.82, 6.163], [7.822, 5.643, 8.143], [6.014, 8.918, 6.25], [9.246, 8.132, 6.372], [3.601, 8.773, 7.62], [7.136, 9.007, 3.897], [1.548, 0.118, 2.814], [2.053, 8.541, 1.82], [2.746, 6.068, 3.056], [1.008, 3.942, 2.745], [0.735, 5.983, 0.99], [8.964, 0.068, 3.576], [5.89, 1.25, 3.86], [10.201, 1.985, 1.246], [5.099, 1.613, 6.915], [9.709, 5.025, 5.212], [5.384, 2.141, 10.374], [7.51, 1.925, 1.267], [2.045, 3.906, 0.024], [3.744, 3.624, 2.175], [8.552, 0.124, 6.706], [3.534, 10.393, 5.429], [10.119, 7.525, 9.563], [5.997, 10.567, 8.719], [4.313, 6.862, 5.611], [0.54, 1.789, 8.985], [2.079, 6.461, 8.963], [9.944, 4.225, 10.07], [3.321, 0.503, 8.544], [3.122, 1.777, 4.02], [2.133, 1.633, 6.532], [7.307, 6.299, 4.744], [2.048, 4.42, 6.107], [3.458, 5.941, 0.632], [4.889, 6.613, 8.991], [4.505, 3.95, 5.211], [2.2, 1.172, 10.805], [8.227, 7.342, 1.434], [8.953, 5.074, 2.637], [1.23, 7.4, 5.788], [7.116, 10.044, 0.984], [6.606, 4.207, 3.315], [9.815, 2.732, 6.931], [0.762, 10.155, 7.783]], "Sn": [[0.341, 5.864, 9.847], [5.77, 7.654, 4.441], [3.787, 7.507, 1.86], [9.028, 4.111, 8.186], [2.609, 10.371, 1.14], [7.151, 5.691, 1.96], [3.628, 3.044, 6.712], [4.695, 10.427, 7.142], [8.401, 9.152, 2.362]], "W": [[1.907, 0.84, 4.865], [2.35, 4.651, 1.774], [1.615, 0.319, 8.997], [7.932, 4.512, 4.707]], "Zn": [[5.177, 7.433, 7.343], [4.715, 10.605, 3.697], [10.3, 9.187, 10.36], [6.708, 6.335, 9.571], [0.311, 3.63, 5.773], [2.915, 8.438, 5.616], [0.148, 8.982, 6.465], [9.259, 1.344, 5.347], [3.274, 5.378, 4.793], [7.592, 1.474, 3.16], [9.919, 3.411, 2.497], [10.539, 0.618, 2.536], [8.735, 0.704, 0.384], [10.109, 6.901, 5.048], [3.629, 5.268, 9.562], [10.065, 6.585, 1.977], [8.866, 7.278, 8.083], [9.46, 1.244, 8.179], [6.119, 1.793, 8.57], [4.938, 2.892, 3.638], [6.08, 9.167, 10.371], [7.068, 3.208, 10.721], [3.535, 2.517, 10.265], [3.308, 7.993, 9.41], [7.945, 9.46, 5.612], [7.818, 9.914, 8.366], [0.862, 8.968, 3.273], [0.41, 2.787, 10.687], [5.85, 0.858, 1.007], [1.51, 6.03, 7.112]]}}, "run_times": ["r²SCAN response to a field in our DFT code, 4 runs (97 to 103 atoms): 32 to 37 s each on one H100."]}